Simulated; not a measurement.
{"formula": "BaSrAuBi", "space_group": "F-43m", "property": "effective masses", "method": {"name": "r²SCAN+rVV10 without spin–orbit coupling or phonons, as the bare bands' conductivity masses, averaged over each edge's carriers at 300 K", "program": "The DFT code and BoltzTraP2 26.3.1", "known_error": "Without spin–orbit coupling, masses in compounds of Tl, Pb, Bi, Po or At can be far off, and in our tests on two lead chalcogenides were about four times the measured ones or more."}, "notes": ["The distance to the next band is the least at one k-point, among the states within 0.1 eV of the edge.", "Spin–orbit coupling on its heavy atoms can change the masses markedly.", "Coordinates of k are in the reciprocal axes of the conventional cell.", "The remaining notes are on the crystal's structure and ground state.", "Without spin–orbit coupling, the gap in r²SCAN+rVV10 of a compound of Pb, Bi or Po can be far wider than the real one, as it is in PbTe and Bi₂Te₃.", "With spin–orbit coupling a gap in r²SCAN+rVV10 is usually too narrow, so it needn't be nearer the real one than the gap without."], "values": {"electron_mass_mₑ": 0.16, "electron_density_of_states_mass_mₑ": 0.94, "effective_density_of_conduction_states_at_300_K_per_cm3": 2.3e+19, "conduction_bottom_at": "near k = (0.42, 0, 0)", "distance_to_the_next_conduction_band_eV": 0.93, "hole_mass_mₑ": 0.27, "hole_density_of_states_mass_mₑ": 1.4, "effective_density_of_valence_states_at_300_K_per_cm3": 4.3e+19, "valence_top_at": "L", "distance_to_the_next_valence_band_eV": 0.83}, "structure": {"cell": {"a": 8.105}, "sites": [["Ba", "4a", 0, 0, 0], ["Sr", "4b", 0.5, 0.5, 0.5], ["Au", "4c", 0.25, 0.25, 0.25], ["Bi", "4d", 0.75, 0.75, 0.75]], "relaxed_in": "r²SCAN+rVV10", "starting_structure": "a calculated one from the Alexandria database"}, "ground_state": {"method": "r²SCAN+rVV10", "program": "dft", "energy_above_hull_meV_per_atom": 44, "magnetic_order": "none"}, "run_times": {"this_property": ["r²SCAN+rVV10 single point with band energies, 5 runs (4 atoms, 6×6×6 k-mesh): from 6 s (bands at 1 k-point) to 15 s (bands at 258 k-points) on 4 vCPUs (AMD EPYC), summing to 51 s.", "r²SCAN+rVV10 single point with band energies, 2 runs (4 atoms, 6×6×6 k-mesh, bands at 320 k-points): 9 s each on 16 vCPUs (AMD EPYC).", "BoltzTraP2, band interpolation and Boltzmann transport (4 atoms, 2 bands, 497 irreducible k-points): 9 s on 4 vCPUs (AMD EPYC).", "Together these used 8.8 vCPU-minutes."]}}